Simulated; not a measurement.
{"film": "amorphous GeSe", "guest": "Mg", "method": "Plane-wave PAW DFT in our DFT code, at Γ, in fixed periodic cells with one added atom of the guest. Many starts were proposed by a learned potential, and r²SCAN found every structure here, with a cutoff of 330 eV, coarse grids and a held total spin. Energies are single points at those structures, with a free spin and the program's search for lower electronic states, in r²SCAN, r²SCAN+rVV10 and PBEsol at 570 eV, and in HSE06 and DD-PBE0 at 510 eV. (The cutoffs are smooth, and the program's warnings quote their upper ends, 10% higher.) Another method may prefer another site, spin or path than r²SCAN's. DD-PBE0 is PBE0 with 1/ε∞ of exact exchange, here 0.11. A full shell with a wide gap was tested for a magnetic state only in r²SCAN. There is no spin–orbit coupling, and no thermal or zero-point term. A cell's highest filled and lowest empty Kohn–Sham levels are given where they lie at the guest, shifted for its images, which can put them outside the gap.", "cells": "The film is modelled by 6 periodic cells, with no surface, which were chosen from 10 for a low energy and a wide gap. First a learned NEP potential quenched them from the melt at a median rate of about 0.5 K/ps under 0.3 GPa, and the learned PET-MAD-S 1.6 annealed those. r²SCAN, in an earlier build of our DFT code, then aged each by keeping whichever of over 100 local disturbances lowered it, and r²SCAN+rVV10 relaxed it to zero stress. This record uses 2 of them.", "check_against_measurements": "We found no measured energy of solution or charge level to check these against. In As₂Se₃, cells with Cu, Ag or Au are stablest at −1 at mid-gap, while tracers of all three drift as about +1 in the real glass. In HSE06, +1 lies under 0.1 eV higher (4% of the gap or less). The guest's Bader charge is nearly the same at both, so the glass holds the two further electrons. Ten ions' bonds in silica, two silicate glasses and As₂Se₃ were a mean of 3.7% from those in X-ray absorption, and mostly too long, which missed our mark of 3%. The measured ions have compensating charges nearby, which these lack, and six are in a glass of another composition.", "known_errors": "Cells scatter by a median 0.14 eV, and in 10 trials another seed's first search moved the stablest energy by a mean of 0.15 eV (each about 6% of a typical one), and at worst by 0.65 eV. In cells four times as large, 9 energies at charge +1 moved by a mean of 0.02 eV (about 1%), 16 at +2 by 0.10 eV (2%), and 10 at higher charges by 0.25 eV (5%), and at worst by 0.53 eV. About a tenth of charged sites have a potential that is centred away from the guest, and can be further off. VASP's r²SCAN, at the same structures, differed from 21 energies of solution by a mean of 0.04 eV (1.5%). A search twice as hard found a site over 0.1 eV lower for 16 of 81 charges, and ended that much higher for 3. Real films have rarer and deeper sites, and other defects, than a few small cells do, and their density may differ.", "film_alone": {"atoms_in_a_cell": {"Ge": 52, "Se": 52}, "density_g_per_cm3": 4.72, "r²SCAN_permittivity_at_Γ_as_a_median_of_three_cells": {"static": 15.19, "optical": 8.98}, "gap_at_Γ_eV": {"r²SCAN": 0.98, "r²SCAN+rVV10": 0.97, "PBEsol": 0.78, "HSE06": 1.33, "DD-PBE0": 1.3}}, "definitions": "An energy of solution is that of moving one atom from its own crystal (hcp Mg, relaxed in each semilocal method on a dense mesh), or from the vacuum, to the lowest site found in a cell. Any electrons go to or from the middle of that method's gap. A real contact sets another Fermi level, and each eV higher adds the charge × 1 eV, so a negative energy needn't mean that the metal dissolves. A charge is the whole cell's, and needn't be the guest's oxidation state. Its images are corrected by Kumagai and Oba's scheme. Charges from 0 to +2 were tried. A learned potential relaxed over 100 starts in a cell, in its voids and its bonds, and at each charge r²SCAN relaxed the lowest few and some others. The guest replaces no atom, so a slow reaction with the film could end lower. A charge has values only if r²SCAN leaves no loose electron, hole or spin in the film in at least half of the cells, though the film's own bonds may take up or give a pair of electrons. A level under 0 or over the gap lies in a band. Two of the film's atoms count as bonded up to 0.33 Å over their covalent radii's sum, unless both are Si, Ge, B or P and they share two or more N, O or C neighbours. A bond is listed as broken or made only if their distance also changes by over 0.5 Å, and a metal's contacts with metals, Si or Ge aren't listed.", "stablest_charge_at_mid-gap": {"r²SCAN": "0", "r²SCAN+rVV10": "0", "PBEsol": "0", "HSE06": "0", "DD-PBE0": "0"}, "its_mean_energy_of_solution_eV": {"from_its_crystal": {"r²SCAN": -1.94, "r²SCAN+rVV10": -2.06, "PBEsol": -2.06}, "from_the_free_atom": {"r²SCAN": -3.65, "r²SCAN+rVV10": -3.88, "PBEsol": -3.77, "HSE06": -3.33, "DD-PBE0": -3.36}}, "mean_charge_levels_over_the_valence_edge_eV": {"r²SCAN": {"+2/0": 0.21}, "r²SCAN+rVV10": {"+2/0": 0.19}, "PBEsol": {"+2/0": 0.11}, "HSE06": {"+2/0": 0.42}, "DD-PBE0": {"+2/0": 0.38}}, "methods_agree_on": {"the_stablest_charge": true, "the_sign_from_its_crystal": true, "the_sign_from_the_free_atom": true}, "by_charge": {"0": {"mean_from_its_crystal_eV": {"r²SCAN": -1.94, "r²SCAN+rVV10": -2.06, "PBEsol": -2.06}, "mean_from_the_free_atom_eV": {"r²SCAN": -3.65, "r²SCAN+rVV10": -3.88, "PBEsol": -3.77, "HSE06": -3.33, "DD-PBE0": -3.36}, "r²SCAN_lowest_sites": {"cell 1": {"from_its_crystal_eV": -2.08, "film's_bonds_changed": {"broken": {"Ge–Se": 4}, "made": {"Ge–Ge": 1, "Ge–Se": 2}}, "neighbours_Å": "Se 2.73, Se 2.74, Se 2.75, Se 2.79, Se 2.84, Se 2.95", "guest's_Bader_charge_e": 1.67, "cell's_moment_μB": 0, "atoms_within_3.6_Å_of_the_guest_xyz": "Se 1.18 -0.50 -2.41; Se -1.13 0.75 2.38; Se 1.17 -1.99 1.50; Se -2.30 -1.30 -0.89; Se -0.96 2.16 -1.58; Se 2.21 1.93 0.27"}, "cell 2": {"from_its_crystal_eV": -1.8, "film's_bonds_changed": {"broken": {"Ge–Ge": 2, "Ge–Se": 6}, "made": {"Ge–Ge": 1, "Ge–Se": 7}}, "neighbours_Å": "Se 2.60, Se 2.61, Se 2.68, Se 2.78, Se 2.96, Se 2.97", "guest's_Bader_charge_e": 1.67, "cell's_moment_μB": 0, "atoms_within_3.6_Å_of_the_guest_xyz": "Se 0.12 -1.54 -2.10; Se 2.02 -0.28 1.62; Se -0.70 2.37 1.03; Se -0.62 -2.43 1.21; Se -2.91 0.23 -0.49; Se 1.71 1.67 -1.77; Ge -2.56 0.91 1.81"}}}, "+2": {"mean_from_its_crystal_eV": {"r²SCAN": -1.37, "r²SCAN+rVV10": -1.47, "PBEsol": -1.49}, "mean_from_the_free_atom_eV": {"r²SCAN": -3.08, "r²SCAN+rVV10": -3.28, "PBEsol": -3.21, "HSE06": -2.84, "DD-PBE0": -2.81}, "r²SCAN_lowest_sites": {"cell 1": {"from_its_crystal_eV": -1.33, "charge_correction_in_that_eV": 0.36, "film's_bonds_changed": {"broken": {"Ge–Se": 1}, "made": {"Ge–Se": 1}}, "neighbours_Å": "Se 2.66, Se 2.78, Se 2.80, Se 2.81, Se 2.88, Se 2.94", "guest's_Bader_charge_e": 1.67, "cell's_moment_μB": 0, "atoms_within_3.6_Å_of_the_guest_xyz": "Se -1.18 0.72 2.27; Se 1.14 -2.00 1.56; Se -2.26 -1.31 -1.02; Se -0.91 2.06 -1.68; Se 1.16 -0.64 -2.56; Se 2.20 1.95 0.17"}, "cell 2": {"from_its_crystal_eV": -1.41, "charge_correction_in_that_eV": 0.4, "film's_bonds_changed": "none", "neighbours_Å": "Se 2.63, Se 2.65, Se 2.69, Se 2.78, Se 2.83", "guest's_Bader_charge_e": 1.66, "cell's_moment_μB": 0, "atoms_within_3.6_Å_of_the_guest_xyz": "Se 2.44 0.86 -0.47; Se -0.25 -2.60 -0.49; Se -2.49 0.75 0.70; Se -1.19 0.60 -2.44; Se 0.20 -0.73 2.73; Ge 0.33 -2.97 1.83"}}}}, "charges_with_no_value": {"+1": "In r²SCAN a hole lies in the film, or in a new bond between its anions, in most or all of the cells."}, "doubts": ["Some of these results are doubtful; see the notes after them."], "notes_on_the_results": {"doubts": ["No lower charge than the stablest was tried."]}, "run_times": ["the guest's starting places, by geometry alone, 2 runs: 8 to 9 s each on 4 vCPUs (AMD EPYC 9755).", "relaxations with a learned potential, and not DFT, 12 runs (105 atoms): 3 to 16 s each on one shared H100.", "relaxations at each charge, in r²SCAN at the searches' cutoff, in our DFT code, 2 runs (105 atoms): 70 to 82 s each on one H100.", "single points in r²SCAN, then r²SCAN+rVV10, then PBEsol, with the search for lower states, in our DFT code, 6 runs (104 to 105 atoms): 242 to 589 s each on 8 vCPUs (AMD EPYC, AMD EPYC 9755).", "single points in HSE06, then DD-PBE0, with the search for lower states, in our DFT code, 2 runs (104 atoms): 42 to 49 s each on one H200.", "relaxations at each charge, in r²SCAN at the searches' cutoff, in our DFT code, 2 runs (105 atoms): 147 to 156 s each on 4 vCPUs (AMD EPYC 9755).", "single points in HSE06, then DD-PBE0, with the search for lower states, in our DFT code, 4 runs (105 atoms): 42 to 50 s each on one H100.", "relaxations of the film with the guest taken out, in r²SCAN at the searches' cutoff, in our DFT code, 2 runs (104 atoms): 277 to 399 s each on 4 vCPUs (AMD EPYC 9755).", "single points in r²SCAN, with the search for lower states, in our DFT code, 2 runs (104 atoms): 175 to 214 s each on 8 vCPUs (AMD EPYC 9755).", "the free atom in r²SCAN, in our DFT code (1 atoms): 39 s on 8 vCPUs (AMD EPYC).", "the free atom in r²SCAN+rVV10, in our DFT code (1 atoms): 51 s on 8 vCPUs (AMD EPYC).", "the free atom in PBEsol, in our DFT code (1 atoms): 7 s on 8 vCPUs (AMD EPYC).", "the free atom in HSE06, in our DFT code (1 atoms): 27 s on 8 vCPUs (AMD EPYC).", "the free atom in DD-PBE0, in our DFT code (1 atoms): 71 s on 8 vCPUs (Intel Xeon).", "the guest's own crystal, relaxed in r²SCAN, in our DFT code (2 atoms): 18 s on 8 vCPUs (AMD EPYC).", "the guest's own crystal, relaxed in r²SCAN+rVV10, in our DFT code (2 atoms): 13 s on 8 vCPUs (AMD EPYC).", "the guest's own crystal, relaxed in PBEsol, in our DFT code (2 atoms): 9 s on 8 vCPUs (AMD EPYC)."]}